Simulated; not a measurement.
{"formula": "Y2FeCo", "space_group": "R3m", "property": "orbital make-up of the electronic states", "method": {"name": "r²SCAN+rVV10, with Löwdin's projections of the states", "program": "our DFT code", "known_error": "In our tests on 61 crystals, our DFT code and VASP agreed within 0.05 eV on a centre and 1 point on a share nine times in ten, but another choice of orbitals often changes a share by 10 to 60% of itself, and typically moves a centre by 0.1 eV, or by 0.3 for an early metal's d and 0.7 for a metal's p."}, "notes": ["Our DFT code projects the states on free atoms' orbitals, made orthogonal by Löwdin's method, and our own script averages over energy, so counts and shares are approximate.", "A shell's centre is the mean energy of the middle 80% of its filled states, over all its element's atoms, and its marks are the means around their 10% and 90% points. Its count includes its share of the bonds, so a formally empty shell has one too.", "Energies are from the Fermi level, and states are counted down to −12 eV, or −17 for Y 4d. A shell may have gaps between its marks, so its centre is a mean and needn't be a level. Weight in a distant band can pull a mark far out, and the centre too.", "Densities of states are of both spins, and are converged to about 5%, except beside narrow peaks and in dips. Those at the Fermi level are averaged over about 0.1 eV, so beside a steep edge they take in its tail.", "The rest of the states lies in shells that aren't named, such as most elements' outer s, or in no orbital, as between the atoms. Most metals' empty p shells aren't projected on, so their neighbours' counts and shares take in part of that weight.", "The d shell of Y is wide enough to take in part of the neighbours' states, so its weight in the filled states and at the Fermi level can be too high.", "The remaining notes are on the crystal's structure and ground state.", "r²SCAN puts the magnetic metals Cr, Fe and Co too low in energy beside many of their compounds, so one that has been made can seem unstable, most of all where that element is among its competing phases.", "r²SCAN+rVV10 can give a metal moments that are too large, or that the real one lacks, and can choose the wrong order."], "values": {"filled_shells": {"Y 4d": {"electrons_per_atom": 2.0, "centre_eV": -1.67, "lower_mark_eV": -3.6, "upper_mark_eV": -0.3}, "Fe 3d": {"electrons_per_atom": 6.9, "centre_eV": -2.27, "lower_mark_eV": -3.7, "upper_mark_eV": -0.8}, "Co 3d": {"electrons_per_atom": 7.9, "centre_eV": -2.13, "lower_mark_eV": -3.5, "upper_mark_eV": -1.0}}, "states_at_the_fermi_level_per_eV_per_atom": 0.4, "mean_states_per_eV_per_atom_in_ranges_from_the_fermi_level": {"−1.5 to 0 eV": 1.15, "−0.3 to 0 eV": 0.62, "0 to 0.3 eV": 0.51, "0 to 1.5 eV": 1.0}, "shares_at_the_fermi_level_percent": {"Y 4d": 55, "Fe 3d": 21, "Co 3d": 12, "the rest": 12}, "states_at_the_fermi_level_per_eV_per_atom_of_its_element": {"Y 4d": 0.44, "Fe 3d": 0.33, "Co 3d": 0.2}}, "structure": {"cell": {"a": 3.842, "c": 21.057}, "sites": [["Y", "3a", 0, 0, 0], ["Y", "3a", 0, 0, 0.1817], ["Fe", "3a", 0, 0, 0.4228], ["Co", "3a", 0, 0, 0.7593]], "relaxed_in": "r²SCAN+rVV10", "starting_structure": "a calculated one from the Alexandria database"}, "ground_state": {"method": "r²SCAN+rVV10", "program": "our DFT code", "energy_above_hull_meV_per_atom": 100, "magnetic_order": "antiferromagnetic"}, "notes_on_the_results": {"notes": ["Within 1.5 eV of the Fermi level the density of states, per eV and atom and averaged over about 0.1 eV, is highest (1.93) at −1.20 eV. It stays above half of that from −2.68 to −0.48 eV, which reaches beyond those 1.5 eV. Within 1.5 eV of the Fermi level it is lowest (0.35) at +0.05 eV."]}, "run_times": {"this_property": ["Our DFT code, r²SCAN+rVV10 single point with density of states (8 atoms, 11×11×11 k-mesh, 20×20×20 k-mesh for the density of states, spin-polarised): 2.5 min on 16 vCPUs (AMD EPYC)."]}}